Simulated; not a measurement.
{"formula": "CsZnP3O9", "space_group": "R3", "property": "orbital make-up of the electronic states", "method": {"name": "r²SCAN, with Löwdin's projections of the states", "program": "our DFT code", "known_error": "In our tests on 61 crystals, our DFT code and VASP agreed within 0.05 eV on a centre and 1 point on a share nine times in ten, but another choice of orbitals often changes a share by 10 to 60% of itself, and typically moves a centre by 0.1 eV, or by 0.3 for an early metal's d and 0.7 for a metal's p."}, "notes": ["Our DFT code projects the states on free atoms' orbitals, made orthogonal by Löwdin's method, and our own script averages over energy, so counts and shares are approximate.", "A shell's centre is the mean energy of the middle 80% of its filled states, over all its element's atoms, and its marks are the means around their 10% and 90% points. Its count includes its share of the bonds, so a formally empty shell has one too.", "What a shell has below the lowest energy that is counted, as in the 2s bands of N, O and F, is left out, so its count can be short.", "In our tests against measurement (in arXiv:1505.05245 and arXiv:2007.11150), r²SCAN put the d states of Zn and Cd 1.6 to 3.2 eV too high.", "Energies are from the valence-band top, and states are counted down to −12 eV, or −17 for Cs 5p and Zn 3d. A shell may have gaps between its marks, so its centre is a mean and needn't be a level. Weight in a distant band can pull a mark far out, and the centre too.", "The shares of the highest filled and the lowest empty state are means over any states that are degenerate with them. Those within 0.3 eV can differ, since a flatter band nearby can outweigh that state.", "The empty d shell of Cs isn't projected on, so the other atoms' shares take in part of that weight.", "These states are calculated without spin–orbit coupling, which would split Cs 5p.", "The remaining notes are on the crystal's structure and ground state.", "The gap in r²SCAN is typically 20 to 30% too narrow, by our tests."], "caution": "Some of these results are doubtful; see the notes after them.", "structure": {"cell": {"a": 10.334, "c": 7.422}, "sites": [["Cs", "3a", 0, 0, 0], ["Zn", "3a", 0, 0, 0.4988], ["P", "9b", 0.0948, 0.3364, 0.3418], ["O", "9b", 0.0019, 0.3156, 0.8561], ["O", "9b", 0.0883, 0.1897, 0.3381], ["O", "9b", 0.1906, 0.0986, 0.6587]], "relaxed_in": "r²SCAN", "starting_structure": "a guess, made by putting other elements into another crystal's structure, and relaxing or resizing it with learned potentials"}, "values": {"filled_shells": {"Cs 5p": {"electrons_per_atom": 6.0, "centre_eV": -5.26, "lower_mark_eV": -5.9, "upper_mark_eV": -3.7}, "Zn 3d": {"electrons_per_atom": 10.0, "centre_eV": -2.94, "lower_mark_eV": -4.7, "upper_mark_eV": -0.9}, "P 3p": {"electrons_per_atom": 1.1, "centre_eV": -5.51, "lower_mark_eV": -10.0, "upper_mark_eV": -1.5}, "O 2p": {"electrons_per_atom": 5.1, "centre_eV": -2.85, "lower_mark_eV": -7.1, "upper_mark_eV": -0.4}}, "shares_within_0.3_eV_of_the_valence_band_top_percent": {"O 2p": 80, "Zn 3d": 16, "P 3p": 1, "the rest": 3}, "shares_within_0.3_eV_of_the_conduction_band_bottom_percent": {"O 2p": 4, "the rest": 96}, "shares_of_the_highest_filled_state_percent": {"O 2p": 76, "Zn 3d": 21, "P 3p": 1, "the rest": 3}, "shares_of_the_lowest_empty_state_percent": {"O 2p": 2, "the rest": 98}}, "ground_state": {"method": "r²SCAN", "program": "our DFT code", "energy_above_hull_meV_per_atom": 0, "magnetic_order": "none"}, "notes_on_the_results": {"notes": ["The highest energy at which Cs 5p holds most of the states is −5.31 eV, with no empty range between that and the next filled states.", "The rest of the states lies in shells that aren't named, such as most elements' outer s, or in no orbital, as between the atoms. At the conduction-band bottom it is so large that the named shells are a poor description. Most metals' empty p shells aren't projected on, so their neighbours' counts and shares take in part of that weight."]}, "run_times": {"this_property": ["Our DFT code, r²SCAN single point with density of states (14 atoms, 5×5×5 k-mesh, 10×10×10 k-mesh for the density of states): 52 s on 16 vCPUs (Intel Xeon)."]}}